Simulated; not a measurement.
{"formula": "Ca2SnO4", "space_group": "Pbam", "property": "band gap", "method": {"name": "HSE06, without phonons or spin–orbit coupling, but for the values that name the coupling", "program": "dft"}, "notes": ["The change that spin–orbit coupling makes to the gap is from HSE06 made self-consistent with it.", "Coordinates of k are in the reciprocal axes of the conventional cell."], "structure": {"cell": {"a": 5.745, "b": 9.714, "c": 3.266}, "sites": [["Ca", "4g", 0.0703, 0.3183, 0], ["Sn", "2b", 0, 0, 0.5], ["O", "4g", 0.2274, 0.0484, 0], ["O", "4h", 0.1356, 0.8072, 0.5]], "relaxed_in": "r²SCAN", "starting_structure": "a measured one from the Crystallography Open Database"}, "values": {"band_gap_eV": 4.5, "gap_type": "indirect", "valence_top_at": "zone-boundary point k = (0, 0, 0.5)", "conduction_bottom_at": "Γ", "least_direct_gap_eV": 4.57, "least_direct_gap_at": "Γ", "band_gap_with_spin_orbit_eV": 4.5, "least_direct_gap_with_spin_orbit_eV": 4.57}, "measured": ["Measured: band gap 5.05 eV."], "ground_state": {"method": "r²SCAN", "program": "dft", "energy_above_hull_meV_per_atom": 0, "band_gap_eV": 3.52, "band_gap_with_spin_orbit_eV": 3.53, "magnetic_order": "none"}, "notes_on_the_results": {"on_the_method": {"known_error": "In our tests on crystals other than halides to which it gave 4 to 6 eV, HSE06 missed 14 measured band gaps by 0.4 eV on average, nearly always too narrow, and 28 edges of absorption by as much, either way."}}, "run_times": {"this_property": ["HSE06 single point with band energies, 2 runs (14 atoms, 30 k-points): 22 s (bands at 2 k-points) and 44 s (bands at 1 k-point) on 16 vCPUs.", "HSE06+SOC single point with band energies (14 atoms, 30 k-points, bands at 1 k-point): 3.5 min on 16 vCPUs (Intel Xeon).", "Together these used 74 vCPU-minutes."]}}